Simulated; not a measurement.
{"property": "binding energies and charge levels of a defect pair", "host": "β-Ga₂O₃", "formula": "Ga2O3", "space_group": "C2/m", "defect": "N on a site of O next to an interstitial Ga", "symbol": "N_O–Ga_i", "method": "The defects' values and the gaps are calculated by DFT, and not measured. The main ones are the hybrid HSE06's, with PBE0's and r²SCAN's beside them where those were obtained. The program is the DFT code, a plane-wave PAW code, at 420 eV, with one mean-value k-point in each supercell. In every functional the cell is held at r²SCAN's lattice, and the host's sites and the distances between them are r²SCAN's. At each charge r²SCAN relaxed many starts in the small cell (sites, bonds made or broken, spins and random moves), and the best of those in the main cell. HSE06 then relaxed the best few at the charges that might be stable, with further starts where a carrier might settle on one atom. PBE0, whose gap is wider, relaxed HSE06's lowest states again. Charged cells have Kumagai and Oba's correction (Phys. Rev. B 89, 195205), by our own code, with the static permittivity. Band edges are the perfect crystal's in the same functional, a hybrid's from a coarse mesh plus r²SCAN's change to a fine one, and they aren't shifted to the measured gap. As a check of the size, r²SCAN's lowest structures were relaxed again in the large cell. There is no spin–orbit coupling, dispersion term or vibrational energy. Each run's spin is collinear and fixed. Open shells with no net spin were tried only on dangling bonds in a covalent crystal, or where some moments had turned over by themselves. Holes on separate anions were mostly tried only with parallel spins, so their net spin is undecided.", "known_error": "Against 60 measured levels of pairs, most of them in Si and none a deep one in an oxide, this method's HSE06 missed by 0.09 eV on average and by at most 0.42, so close levels or spins may be in the wrong order, and 14 of the 60 came out metastable or at or beyond a band's edge. Against 18 measured binding energies HSE06 missed by 0.21 eV on average and by at most 0.74, nearly always binding too strongly. Other functionals' values weren't checked against measurements. Levels in wide-gap oxides and nitrides are probably less sure, since they move with the share of exact exchange. The large cell moved about 95% of r²SCAN's levels and bindings by 0.09 eV or less, though it tends to move a layered host's further. Searching 61 defects again, with three times the random moves, found a lower state in HSE06 for 5 of them, by 0.2 to 0.5 eV, and at 7 of 183 stable charges.", "definitions": "The two parts are nearest neighbours of their kinds of site, and an interstitial lies beside its partner or on an atom beside it. A binding energy is the separate parts' energy less the pair's, so it's positive where they attract. At a fixed charge the parts share it in the cheapest way that their counted states allow, which may leave a hole (h⁺) or an electron (e⁻) to the crystal. At a given Fermi level each has its own stable charge, and electrons come and go at that level. A neutral defect is the lowest of its neutral state and its charged ones with their carriers given to the crystal, at the band's edge or self-trapped. Each charge has the lowest sites, shape and spin that were found for it, so a level may join states on unlike sites. Levels are thermodynamic. Stable charges, structures and unlabelled values are HSE06's. A level at or just beyond an edge is of a localised state, and may lie inside the real gap, above all where HSE06's is too narrow. Another functional's values are for the same charges, from its own valence band, and may lie outside its own gap. They're left out where no such state was obtained in it, or its lowest isn't counted. A state isn't counted if a carrier has over 30% of its weight spread on the far half of the atoms, so shallow, hydrogen-like levels are missing, and such a donor or acceptor shows as charged across the gap. Nor is one in which the host breaks down at an extreme charge, by joining its anions with more holes than the parts bring or by further atoms leaving their sites, though most that have a milder charge's shape do count, as do most pairs with v_O at +2. Such states weren't searched in full. A state's energy is its cell's less the perfect cell's, with its electrons exchanged at the valence band's top and no reservoir for its atoms. Its nearest atoms are in Å from its middle. An atom's moment is the spin in its share of the cell, which can be a neighbour's dangling bond's. A small v is a vacancy.", "notes_with_values_in_HSE06_unless_they_name_another_method": ["Some of these results are doubtful; see the notes after them."], "band_gap_eV": {"HSE06": 4.18, "PBE0": 4.9, "r2SCAN": 3.03}, "binding_energies": {"at_fixed_charge": [{"reaction": "N_O(+1) + Ga_i(+3) → N_O–Ga_i(+4)", "binding_eV": {"HSE06": -0.59, "PBE0": -0.59, "r2SCAN": -0.63, "r2SCAN_in_the_large_cell": -0.57}}, {"reaction": "N_O(-1) + Ga_i(+3) → N_O–Ga_i(+2)", "binding_eV": {"HSE06": 2.22, "PBE0": 2.21, "r2SCAN": 2.18, "r2SCAN_in_the_large_cell": 2.17}}, {"reaction": "N_O(-1) + Ga_i(+1) → N_O–Ga_i(0)", "binding_eV": {"HSE06": 1.05, "PBE0": 1.06, "r2SCAN": 1.03, "r2SCAN_in_the_large_cell": 1.05}}], "by_fermi_level_in_HSE06": [{"fermi_level": "the host's own trapped hole's", "reaction": "N_O(+4) + Ga_i(+3) + 3 e⁻ → N_O–Ga_i(+4)", "doubt": "Undecided, since in HSE06 it would move by -0.9 eV with the rearranged states that aren't counted.", "binding_eV": {"HSE06": -3.04}}, {"fermi_level": "mid-gap", "reaction": "N_O(0) + Ga_i(+3) + e⁻ → N_O–Ga_i(+2)", "binding_eV": {"HSE06": 1.83}}, {"fermi_level": "the conduction band's bottom", "reaction": "N_O(-1) + Ga_i(+1) → N_O–Ga_i(0)", "binding_eV": {"HSE06": 1.05}}], "between_neutral_defects_in_HSE06": {"binding_eV": {"HSE06": 2.76}, "with_their_carriers_in_the_crystal": ["Ga_i(+1)"]}}, "stable_charges_in_HSE06": [4, 2, 0], "charge_transition_levels": [{"transition": "(+4/+2)", "above_valence_band_eV": {"HSE06": 0.64, "PBE0": 1.03, "r2SCAN": -0.27, "r2SCAN_in_the_large_cell": -0.22}, "below_conduction_band_in_HSE06_eV": 3.55}, {"transition": "(+2/0)", "above_valence_band_eV": {"HSE06": 4.15, "PBE0": 4.54, "r2SCAN": 3.22, "r2SCAN_in_the_large_cell": 3.21}, "below_conduction_band_in_HSE06_eV": 0.03}], "levels_of_metastable_charges_between": [{"transition": "(+4/+3)", "above_valence_band_eV": {"HSE06": 0.93, "r2SCAN": -0.14}, "below_conduction_band_in_HSE06_eV": 3.25}, {"transition": "(+3/+2)", "above_valence_band_eV": {"HSE06": 0.34, "r2SCAN": -0.4}, "below_conduction_band_in_HSE06_eV": 3.84}, {"transition": "(+1/0)", "above_valence_band_eV": {"HSE06": 3.69, "r2SCAN": 2.85}, "below_conduction_band_in_HSE06_eV": 0.5}], "parts_alone": {"N_O": {"stable_charges_in_HSE06": [4, 2, 1, 0, -1], "charge_transition_levels": [{"transition": "(+4/+2)", "above_valence_band_eV": {"HSE06": 0.97, "PBE0": 1.35, "r2SCAN": 0.0, "r2SCAN_in_the_large_cell": 0.0}, "below_conduction_band_in_HSE06_eV": 3.21}, {"transition": "(+2/+1)", "above_valence_band_eV": {"HSE06": 1.22, "PBE0": 1.61, "r2SCAN": 0.31, "r2SCAN_in_the_large_cell": 0.31}, "below_conduction_band_in_HSE06_eV": 2.96}, {"transition": "(+1/0)", "above_valence_band_eV": {"HSE06": 1.61, "PBE0": 1.99, "r2SCAN": 0.55, "r2SCAN_in_the_large_cell": 0.57}, "below_conduction_band_in_HSE06_eV": 2.58}, {"transition": "(0/-1)", "above_valence_band_eV": {"HSE06": 2.48, "PBE0": 2.87, "r2SCAN": 1.72, "r2SCAN_in_the_large_cell": 1.73}, "below_conduction_band_in_HSE06_eV": 1.71}], "levels_of_metastable_charges_between": [{"transition": "(+4/+3)", "above_valence_band_eV": {"HSE06": 1.07, "PBE0": 1.46, "r2SCAN": 0.09, "r2SCAN_in_the_large_cell": 0.08}, "below_conduction_band_in_HSE06_eV": 3.11}, {"transition": "(+3/+2)", "above_valence_band_eV": {"HSE06": 0.87, "PBE0": 1.25, "r2SCAN": -0.08, "r2SCAN_in_the_large_cell": -0.08}, "below_conduction_band_in_HSE06_eV": 3.31}]}, "Ga_i": {"stable_charges_in_HSE06": [3, 1], "charge_transition_levels": [{"transition": "(+3/+1)", "above_valence_band_eV": {"HSE06": 3.57, "PBE0": 3.96, "r2SCAN": 2.64, "r2SCAN_in_the_large_cell": 2.65}, "below_conduction_band_in_HSE06_eV": 0.62}], "levels_of_metastable_charges_between": [{"transition": "(+3/+2)", "above_valence_band_eV": {"HSE06": 3.62, "PBE0": 4.02, "r2SCAN": 2.65, "r2SCAN_in_the_large_cell": 2.66}, "below_conduction_band_in_HSE06_eV": 0.56}, {"transition": "(+2/+1)", "above_valence_band_eV": {"HSE06": 3.51, "PBE0": 3.9, "r2SCAN": 2.63, "r2SCAN_in_the_large_cell": 2.64}, "below_conduction_band_in_HSE06_eV": 0.67}]}}, "states": [{"method": "HSE06", "charge": 4, "stable_for_fermi_levels_eV": [0.0, 0.64], "net_spin_μB": 0, "structure": "One Ga lies between the sites, with 4 O at 1.81 to 1.88 Å. One Ga lies between the sites, with 4 O at 1.78 to 2.04 Å. One N lies 0.64 Å from a 3-fold site of O, with 1 O at 1.49 Å and 3 Ga at 1.91 to 2.04 Å. A 6-fold site of Ga is empty, 1.67 Å from the Ga, 1.19 Å from the Ga and 4.50 Å from the N. Of the host's other atoms, these have drawn together: Ga–O from 3.30 to 1.98 Å. Of the host's other atoms, these have drawn apart: O–Ga from 1.87 to 2.72 Å.", "energy_eV": {"HSE06": -3605.378}, "of_which_Kumagai_Oba_correction_eV": 2.71, "nearest_atoms": ["Ga 0.17 0.38 -1.03", "Ga -2.04 0.41 0.78", "N 3.04 -1.18 0.28", "O 2.69 -1.12 1.72", "O -3.23 0.39 -0.53", "O 0.68 0.40 0.71", "O -1.42 1.99 1.46", "O -0.81 1.91 -1.29", "O -0.82 -1.14 -1.29", "O -1.46 -1.19 1.47", "O 1.67 0.37 -2.16", "Ga 2.94 0.40 -0.78", "Ga 2.06 -2.65 -0.57", "Ga 5.07 -1.22 0.08", "O -3.48 0.42 2.24", "O 4.89 -2.71 1.41"], "next_state_found": {"method": "HSE06", "higher_by_eV": {"HSE06": 0.07}, "net_spin_μB": 0, "structure": "One Ga lies between the sites, with 4 O at 1.81 to 1.85 Å and 1 Ga at 2.57 Å. One N lies 0.61 Å from a 3-fold site of O, with 1 O at 1.49 Å and 3 Ga at 1.91 to 2.06 Å. One Ga lies between the sites, with 3 O at 1.78 to 1.92 Å and 1 N at 1.91 Å. A 4-fold site of Ga is empty, 1.84 Å from the Ga, 2.05 Å from the N and 1.02 Å from the Ga. Of the host's other atoms, these have drawn apart: Ga–O from 1.94 to 2.53 Å."}}, {"method": "HSE06", "charge": 3, "stable_for_fermi_levels_eV": null, "net_spin_μB": 1, "structure": "One Ga lies between the sites, with 4 O at 1.81 to 1.86 Å and 1 Ga at 2.56 Å. One N lies on a 3-fold site of O, with 3 Ga at 1.86 to 1.96 Å. One Ga lies between the sites, with 3 O at 1.80 to 1.95 Å and 1 N at 1.86 Å. A 4-fold site of Ga is empty, 1.77 Å from the Ga, 1.91 Å from the N and 1.25 Å from the Ga. Its largest moments, in μB, are 0.86 on N.", "energy_eV": {"HSE06": -3604.447}, "of_which_Kumagai_Oba_correction_eV": 1.628}, {"method": "HSE06", "charge": 2, "stable_for_fermi_levels_eV": [0.64, 4.15], "net_spin_μB": 0, "structure": "One Ga lies between the sites, with 1 N at 1.81 Å, 3 O at 1.85 to 1.89 Å and 1 Ga at 2.53 Å. One Ga lies between the sites, with 3 O at 1.82 to 1.95 Å and 1 N at 1.85 Å. One N lies on a 3-fold site of O, with 4 Ga at 1.81 to 1.98 Å. A 4-fold site of Ga is empty, 1.75 Å from the Ga, 1.18 Å from the Ga and 1.79 Å from the N.", "energy_eV": {"HSE06": -3604.103}, "of_which_Kumagai_Oba_correction_eV": 0.799, "nearest_atoms": ["Ga -1.43 -0.01 0.18", "Ga 1.29 0.01 0.17", "N -0.10 0.00 -1.05", "O 1.31 1.58 1.09", "O 1.31 -1.57 1.09", "O -1.33 0.00 2.02", "O -2.65 -1.45 0.09", "O -2.66 1.43 0.10", "O 3.24 0.01 0.12", "Ga 0.13 1.54 -2.27", "Ga 0.13 -1.53 -2.28", "Ga -3.38 0.00 1.80", "O 0.29 0.00 -3.67", "O 2.08 1.51 -1.87", "O 2.08 -1.50 -1.88", "Ga 3.14 0.01 -1.76"], "next_state_found": {"method": "HSE06", "higher_by_eV": {"HSE06": 0.46}, "net_spin_μB": 0, "structure": "One Ga lies between the sites, with 3 O at 1.77 to 1.92 Å, 1 N at 1.88 Å and 1 Ga at 2.56 Å. One Ga lies between the sites, with 6 O at 1.82 to 2.34 Å and 1 Ga at 2.56 Å. One N lies on a 3-fold site of O, with 4 Ga at 1.88 to 1.99 Å. A 4-fold site of Ga is empty, 1.67 Å from the Ga, 1.39 Å from the Ga and 3.24 Å from the N. Of the host's other atoms, these have drawn apart: Ga–O from 2.01 to 2.65 Å."}}, {"method": "HSE06", "charge": 1, "stable_for_fermi_levels_eV": null, "net_spin_μB": 1, "structure": "One Ga lies between the sites, with 4 O at 1.85 to 2.14 Å and 1 Ga at 2.52 Å. One N lies on a 3-fold site of O, with 4 Ga at 1.87 to 1.98 Å. One Ga lies between the sites, with 3 O at 1.85 to 1.95 Å, 1 N at 1.96 Å and 1 Ga at 2.52 Å. A 6-fold site of Ga is empty, 1.28 Å from the Ga, 3.20 Å from the N and 1.24 Å from the Ga. Its largest moments, in μB, are 0.25 on Ga and 0.21 on Ga.", "energy_eV": {"HSE06": -3599.492}, "of_which_Kumagai_Oba_correction_eV": 0.275}, {"method": "HSE06", "charge": 0, "stable_for_fermi_levels_eV": [4.15, 4.18], "net_spin_μB": 0, "structure": "One N lies on a 3-fold site of O, with 4 Ga at 1.88 to 1.98 Å. One Ga lies between the sites, with 3 O at 1.88 to 2.17 Å, 1 N at 1.91 Å and 1 Ga at 2.22 Å. Those two atoms are 1.91 Å apart. Of the host's other atoms, these have drawn apart: O–Ga from 2.08 to 2.93 Å, O–Ga from 2.08 to 2.93 Å and O–Ga from 1.94 to 3.05 Å.", "energy_eV": {"HSE06": -3595.804}, "of_which_Kumagai_Oba_correction_eV": 0, "nearest_atoms": ["N -0.61 0.00 0.74", "Ga 0.61 0.00 -0.74", "O -0.68 0.00 -2.10", "Ga 0.15 1.61 1.35", "Ga 0.15 -1.60 1.36", "Ga -2.59 0.00 0.57", "O 1.53 -1.79 0.06", "O 1.53 1.80 0.05", "Ga 2.37 0.00 -2.10"], "next_state_found": {"method": "HSE06", "higher_by_eV": {"HSE06": 0.12}, "net_spin_μB": 0, "structure": "One Ga lies between the sites, with 1 N at 1.93 Å, 3 O at 2.02 to 2.10 Å and 2 Ga at 2.25 to 2.58 Å. One N lies on a 3-fold site of O, with 4 Ga at 1.91 to 1.99 Å. Those two atoms are 1.93 Å apart. Of the host's other atoms, these have drawn apart: O–Ga from 1.94 to 2.89 Å, O–Ga from 2.01 to 2.80 Å and O–Ga from 1.94 to 2.89 Å."}}], "search": {"charges_tried": [-2, -1, 0, 1, 2, 3, 4, 5, 6, 7, 8], "r2SCAN_relaxations_in_the_small_cell": 761, "r2SCAN_relaxations_in_the_main_cell": 96, "HSE06_relaxations": 34}, "host_crystal": {"lattice": "relaxed in r²SCAN", "primitive_cell_Å": ["0.0000 3.0389 0.0000", "-1.3883 0.0000 5.6397", "6.1273 -1.5195 0.0024"], "atoms_Å": ["Ga 0.7000 0.0000 1.6630", "Ga 4.0390 1.5195 3.9792", "Ga 3.9246 0.0000 1.0480", "Ga 0.8144 1.5195 4.5941", "O 1.1667 0.0000 3.4363", "O 3.5723 1.5195 2.2059", "O 2.0360 0.0000 0.3591", "O 2.7030 1.5195 5.2830", "O 5.0319 0.0000 4.2674", "O -0.2929 1.5195 1.3748"], "static_permittivity_in_r2SCAN_xx_yy_zz": [10.2, 10.4, 12.2], "supercells": {"small": {"atoms": 80, "nearest_image_Å": 9.5}, "main": {"atoms": 170, "nearest_image_Å": 12.6, "matrix": [[-2, -2, -1], [-4, 1, 0], [1, -1, -2]], "k_point": [0.23, -0.188, -0.083]}, "large": {"atoms": 340, "nearest_image_Å": 16.3}}}, "notes_on_the_results": {"notes_with_values_in_HSE06_unless_they_name_another_method": ["N_O–Ga_i(+4) has a charge correction of 2.7 eV, so its energy is less sure.", "N_O–Ga_i(+4) fits a point charge poorly, so its correction may be off by 0.2 eV, by a rough estimate.", "N_O(+5) has a state in which atoms of the host have joined or left their sites, which isn't counted, whether the host or a guest holds the further holes. It would lie under the less positive charges for a Fermi level below 1.03 eV.", "In HSE06 the host traps a hole by itself, 0.24 eV from the band's edge, so a further one that a defect holds no more than 0.05 eV deeper isn't counted."]}, "run_times": ["search of many r²SCAN relaxations, four at a time, in the small cell, 15 runs (80 to 81 atoms): 865 to 2,972 s each on 16 vCPUs (AMD EPYC).", "r²SCAN relaxation, in the main cell, 97 runs: 52 to 475 s each on 8 vCPUs (AMD EPYC, Intel Xeon).", "HSE06 band edges, in the primitive cell (10 atoms): 16 s on 32 vCPUs (AMD EPYC).", "r²SCAN band edges, in the primitive cell, 2 runs (10 atoms): 4 to 44 s each on 32 vCPUs (AMD EPYC).", "HSE06 relaxation, in the main cell, 35 runs: 7 to 19 s each on one H100.", "r²SCAN relaxation, in the large cell: 58 s on 32 vCPUs (AMD EPYC).", "r²SCAN relaxation, in the large cell, 4 runs: 6 to 8 s each on one H100.", "PBE0 relaxation, in the main cell, 5 runs: 6 to 7 s each on one H100.", "PBE0 band edges, in the primitive cell (10 atoms): 13 s on 32 vCPUs (AMD EPYC)."]}